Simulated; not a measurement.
{"subject": "Segregation of Ru in place of Si to the (113) twin boundary of TiSi2 (C54)", "series": ["Guests in place of Si at the (113) twin boundary of TiSi2 (C54), in which the guest changes", "Ru in place of Si at the grain boundaries of TiSi2 (C54), in which the boundary changes"], "method": "Plane-wave PAW r²SCAN, at a cutoff of 450 eV, with no spin–orbit coupling, zero-point energy or entropy. The periodic cell has 144 sites and one guest for every 0.72 nm² of the boundary, 8.3 Å from its images. Its size is fixed, and its second boundary, whose atoms are held, is 14.3 Å away. The learned potential PET-MAD proposed forms at the boundary from 69 starts. r²SCAN relaxed 7 of those forms, mostly the likeliest to be lowest. The perfect crystal, in a cell of 96 sites, was searched likewise. Throughout, the perfect crystal included, the guest replaces one Si atom. It may prefer another sort of site, which isn't compared here. A guest beside a vacancy wasn't tried, and a large one may lie lower there. Relaxations ran to 0.015 eV/Å, looser than the program's default, on 5 k-points with a Gaussian smearing of 0.25 eV. Each energy is a single point on 28 k-points, at a smearing of 0.15 eV, with a search for lower electronic states, extrapolated to no smearing. In those the program solves a few k-points and interpolates to the rest, which isn't its default, and the search's trials take a coarser mesh. The other cells' meshes are about as dense. The other methods are such single points on r²SCAN's lowest structures, scaled to their own volume of TiSi2: PBEsol (360 eV, lengths × 0.996) and RPBE (360 eV, lengths × 1.0114). Neighbours are an element's atoms up to 1.25 times as far as its nearest. A segregation energy is a form's energy less that of the guest's lowest form in the perfect crystal, so a negative one means that the boundary binds it. Whether the guest would dissolve or precipitate isn't tested.", "known_errors": "In our tests on 6 cases in conducting compounds, twice the area moved the lowest segregation energy by 0.03 eV on average (3% of the mean size, and at most 0.05 eV), and the change in the work of separation by 0.02 eV on average (2% of the mean size, and at most 0.03 eV). Harder searches on other potentials found a form over 0.05 eV lower, in the bulk or at the boundary, in 1 of 20 random cases, and on the faces in 1 of 20. The wider cells were of NiAl, RuAl and TiN, the searches were in those, ZrN and TaN, and neither had a silicide or an antisite.", "lab_check": "Too few measurements could be compared to pass or fail our segregation energies in conducting compounds. Against the only one, a loosely measured free energy in NiAl, r²SCAN bound the guest too strongly, by 438% of the measured size.", "clean_boundary": {"method": "r²SCAN", "crystal": "C54", "disorientation_deg": 68.98, "energy_J_m2": 1.369, "excess_volume_A": 0.21, "work_of_separation_J_m2": 2.84, "roomiest_hole_radius_A": 2.13, "roomiest_hole_radius_in_the_bulk_A": 1.74, "repeat_in_coincidence_cells": 1, "found_by": "A search of 7,218 trials on interatomic potentials, ranked by the learned PET-MAD, varied the grains' slide, the boundary's number of atoms and its repeat, at the crystal's composition. r²SCAN relaxed the lowest candidates, and this is the lowest of those that ended soundly, or the simplest that ties with it. Another form lies within 3% of its energy."}, "in_the_perfect_crystal": [{"form": "in place of Si", "r²SCAN": {"site_without_the_guest": {"neighbours": "5 Si at a mean 2.66 Å and 5 Ti at a mean 2.67 Å", "Voronoi_volume_A3": 13.9}, "guest_to_neighbours_A": {"Ti": [2.54, 2.55, 2.55, 2.87, 2.88], "Si": [2.55, 2.55, 2.63, 2.63, 2.79, 2.99, 2.99]}, "guest_Voronoi_volume_A3": 13.6, "largest_move_of_the_host_A": 0.17, "guest_Bader_charge_e": -0.93}}], "at_the_boundary": [{"form": "in place of Si, 0.6 Å from the plane", "such_places_per_nm2": 2.79, "r²SCAN": {"site_without_the_guest": {"neighbours": "5 Si at a mean 2.52 Å and 4 Ti at a mean 2.71 Å", "Voronoi_volume_A3": 13.6}, "guest_off_that_site_A": 0.58, "guest_to_neighbours_A": {"Si": [2.34, 2.34, 2.35, 2.42, 2.46, 2.64], "Ti": [2.59, 2.75, 2.81]}, "guest_Voronoi_volume_A3": 12.6, "largest_move_of_the_host_A": 0.51, "guest_Bader_charge_e": -1.52, "segregation_energy_eV": -2.44}}, {"form": "in place of Si, 0.5 Å from the plane", "such_places_per_nm2": 2.79, "r²SCAN": {"site_without_the_guest": {"neighbours": "4 Ti at a mean 2.56 Å and 6 Si at a mean 2.77 Å", "Voronoi_volume_A3": 14.4}, "guest_off_that_site_A": 1.06, "guest_to_neighbours_A": {"Si": [2.33, 2.4, 2.44, 2.47, 2.55], "Ti": [2.48, 2.69, 2.71]}, "guest_Voronoi_volume_A3": 13.6, "largest_move_of_the_host_A": 0.29, "guest_Bader_charge_e": -1.26, "segregation_energy_eV": -1.8}}, {"form": "in place of Si, 0.7 Å from the plane (the roomiest site)", "such_places_per_nm2": 2.79, "r²SCAN": {"site_without_the_guest": {"neighbours": "7 Si at a mean 2.86 Å and 5 Ti at a mean 2.83 Å", "Voronoi_volume_A3": 15.9}, "guest_off_that_site_A": 0.8, "guest_to_neighbours_A": {"Si": [2.45, 2.56, 2.58, 2.58, 2.64, 2.67, 2.81], "Ti": [2.57, 2.75, 2.92, 3.15, 3.19]}, "guest_Voronoi_volume_A3": 14.3, "largest_move_of_the_host_A": 0.6, "guest_Bader_charge_e": -0.76, "segregation_energy_eV": -1.75}}, {"form": "in place of Si, 1.2 Å from the plane", "such_places_per_nm2": 2.79, "r²SCAN": {"site_without_the_guest": {"neighbours": "5 Si at a mean 2.54 Å and 4 Ti at a mean 2.68 Å", "Voronoi_volume_A3": 13.6}, "guest_off_that_site_A": 0.99, "guest_to_neighbours_A": {"Si": [2.39, 2.41, 2.41, 2.46, 2.84], "Ti": [2.58, 2.6, 2.76, 2.95]}, "guest_Voronoi_volume_A3": 14.0, "largest_move_of_the_host_A": 1.54, "guest_Bader_charge_e": -1.19, "segregation_energy_eV": -1.68}}, {"form": "in place of Si, 1.8 Å from the plane", "such_places_per_nm2": 2.79, "r²SCAN": {"site_without_the_guest": {"neighbours": "6 Si at a mean 2.78 Å and 5 Ti at a mean 2.71 Å", "Voronoi_volume_A3": 15.1}, "guest_to_neighbours_A": {"Ti": [2.51, 2.73, 2.77, 2.8, 2.92], "Si": [2.54, 2.57, 2.65, 2.68, 2.75, 2.88]}, "guest_Voronoi_volume_A3": 14.7, "largest_move_of_the_host_A": 0.18, "guest_Bader_charge_e": -0.87, "segregation_energy_eV": -1.09}}, {"form": "in place of Si, 0.8 Å from the plane (the tightest site)", "such_places_per_nm2": 2.79, "r²SCAN": {"site_without_the_guest": {"neighbours": "5 Si at a mean 2.67 Å and 5 Ti at a mean 2.57 Å", "Voronoi_volume_A3": 13.5}, "guest_to_neighbours_A": {"Si": [2.4, 2.54, 2.56, 2.71, 2.94], "Ti": [2.49, 2.51, 2.6, 2.62, 2.85]}, "guest_Voronoi_volume_A3": 13.6, "largest_move_of_the_host_A": 0.12, "guest_Bader_charge_e": -1.31, "segregation_energy_eV": -1.01}}], "lowest_form": {"segregation_energy_eV": {"r²SCAN": -2.44, "PBEsol": -2.25, "RPBE": -2.25}, "agreement": "The methods agree on the sign. In r²SCAN, PBEsol and RPBE the boundary binds the guest. They span 0.19 eV, or 8% of the largest."}, "cohesion": {"method": "The cell is parted at a weak cut, though not the weakest, by 13 Å of vacuum, with a dipole correction, and relaxed. The change in the work of separation is the guest's energy on the faces less that in its lowest form at the boundary (Rice and Wang's measure), so a positive one strengthens it and a negative one embrittles it. This is ideal brittle parting, with no plasticity, and it matters only as far as the guest gathers there. r²SCAN relaxed 8 of the potential's forms on the faces.", "lab_check": "Too few measurements could be compared to pass or fail our changes to cohesion in conducting compounds. r²SCAN had the right sign for 0 of 2 guests that mechanical tests find to strengthen NiAl's boundaries, or for 2 of 2 with the guest left where the cut finds it. No other compound was checked.", "doubts": ["Some of these results are doubtful; see the notes after them."], "with_the_guest_in_its_lowest_form_on_or_just_under_either_face": {"form": "in place of Si, 0.7 Å beneath the outermost plane of a face, though open to the vacuum", "r²SCAN": {"site_without_the_guest": {"neighbours": "3 Si at a mean 2.50 Å and 4 Ti at a mean 2.75 Å"}, "guest_off_that_site_A": 0.5, "guest_to_neighbours_A": {"Ti": [2.32], "Si": [2.4, 2.44, 2.49, 2.73]}, "largest_move_of_the_host_A": 0.78, "guest_Bader_charge_e": -0.79, "change_in_work_function_eV": 0.08, "segregation_energy_eV": -2.05}, "change_in_work_of_separation_eV_per_guest": {"r²SCAN": 0.39, "PBEsol": 0.3, "RPBE": 0.34}, "at_this_coverage": {"r²SCAN": {"J_m2": 0.09, "percent_of_the_clean_work": 3.1}}, "agreement": "The methods agree on the sign. In r²SCAN, PBEsol and RPBE it raises the work of this parting, which may not be the easiest. They span 0.09 eV, or 23% of the largest."}, "with_the_guest_left_where_that_cut_finds_it": "the same form", "notes_on_the_results": {"doubts": ["Relaxed again without the guest, the host of the lowest form on the faces ends in another form, 0.15 eV below the clean parted cell in r²SCAN. The guest's energies there count from that host. If it takes that form only once the guest has gone, they're too high by as much.", "So its faces are metastable, and the value of a guest that disturbs them is unsure by up to about 0.5 eV."]}}, "structure": {"about": "The lowest form at the boundary, relaxed in r²SCAN, in Å, from the guest outwards. The boundary is normal to z.", "cell": [[9.515, 0.0, 0.0], [3.6, 7.522, 0.0], [0.0, 0.0, 28.52]], "atoms": "Ru 0.00 0.00 0.00; Si -1.98 -1.20 -0.35; Si 0.84 0.10 2.18; Si 0.45 0.31 -2.29; Si -1.60 1.36 1.20; Si 0.21 -2.06 -1.33; Ti 0.76 2.43 0.46; Si 2.51 -0.81 0.01; Ti 0.90 -2.33 1.14; Ti -2.02 1.31 -1.46; Ti -1.61 -0.96 2.68; Ti 2.85 1.30 -1.40; Si 3.19 1.23 1.26; Si -1.99 -0.92 -3.00; Si -1.68 3.49 -0.17; Si -0.40 3.02 2.64; Si -4.12 0.08 -0.25; Si -1.59 -3.35 1.87; Si 2.73 -0.85 -3.01; Si -0.74 3.11 -2.78; Si -0.42 0.77 4.20; Si 0.76 -2.14 3.65; Ti 3.13 -0.99 2.82; Ti 0.41 -2.03 -3.82; Ti -2.06 -3.27 -2.04; Si 1.56 2.06 -3.57; Ti 1.97 1.94 3.45; Ti -0.79 0.88 -4.40; Ti -3.89 -2.23 1.04; Si -4.08 0.13 2.13; Ti 2.66 -3.19 -2.04; Si 3.16 3.45 -0.16; Ti -2.78 1.91 3.40; Si -4.27 0.20 -2.54; Si -4.51 -2.14 -1.40; Si -3.22 2.11 -3.58; Si 1.89 -0.34 4.98; Si 1.62 -0.27 -5.20; Si -1.69 -3.23 4.38; Si -2.84 -0.36 4.93; Si -3.99 -2.16 3.60; Si 4.00 3.12 -2.82; Si -1.95 -3.17 -4.60; Si 4.33 3.01 2.68; Ti -0.47 -1.48 5.77; Ti 3.94 0.91 -4.45; Ti 5.51 2.45 0.54; Ti -0.45 3.13 5.18; Si -3.13 -0.28 -5.20; Si 4.32 0.76 4.26; Si -0.81 -1.37 -5.95; Ti -4.37 -2.04 -3.84; Si 2.80 -3.15 -4.61; Si 3.07 -3.27 4.40; Si -0.80 3.24 -5.34; Si 1.93 1.98 5.98; Ti 1.62 2.09 -6.14; Si -0.54 0.88 6.73; Si -2.82 1.97 5.96; Si -0.72 0.94 -6.94; Ti -3.14 2.09 -6.14; Si 3.93 -1.36 -5.97; Si 1.92 -2.63 6.55; Ti 1.60 -2.52 -6.76; Si -6.31 -3.34 1.91; Si 3.96 3.26 -5.36; Ti 4.29 3.13 5.20; Si -2.84 -2.62 6.54; Ti 1.86 -0.27 7.52; Ti -3.16 -2.53 -6.75; Si 1.60 -0.17 -7.71; Ti -5.22 -1.49 5.75; Si 4.22 0.86 6.75; Ti -2.90 -0.27 7.50; Si 4.04 0.94 -6.97; Si -0.55 -3.74 7.31; Si -3.16 -0.17 -7.71; Si -0.74 -3.69 -7.53; Si -0.51 -1.42 8.31; Ti 0.68 2.64 8.11; Ti -0.74 -1.32 -8.50; Si 0.42 2.73 -8.29; Si -1.69 1.48 8.92; Ti -1.92 1.57 -9.09; Ti 4.01 -1.33 -8.51; Si 3.07 1.49 8.92; Si 1.78 -2.51 9.06; Si 0.60 0.38 9.63; Ti 2.84 1.57 -9.10; Si -5.31 -3.74 7.29; Si 1.67 -2.48 -9.30; Si -2.98 -2.51 9.06; Si 0.49 0.42 -9.88; Si -5.26 -1.43 8.30; Si -5.50 -3.68 -7.52; Si -3.08 -2.48 -9.30; Ti 5.44 2.64 8.10; Si 5.19 2.74 -8.30; Si -4.15 0.38 9.62; Ti -0.57 -3.69 9.84; Ti -1.76 -0.72 10.43; Si -0.74 -3.58 -10.02; Si -4.26 0.42 -9.88; Si -1.94 -0.68 -10.65; Ti 3.00 -0.72 10.43; Si 0.63 2.65 10.68; Si 2.82 -0.67 -10.66; Ti 0.48 2.77 -10.84; Si 0.57 -1.87 11.22; Ti 0.49 -1.86 -11.49; Ti -5.32 -3.69 9.84; Si -1.91 1.70 11.58; Si -1.87 1.68 -11.63; Si -5.50 -3.59 -10.02; Si 2.85 1.70 11.58; Si 2.89 1.68 -11.64; Si -4.18 -1.87 11.22; Ti 0.59 0.46 12.17; Si -1.96 -2.94 11.73; Si 5.39 2.65 10.68; Ti 5.24 2.77 -10.84; Ti -4.27 -1.86 -11.48; Si 0.51 0.50 -12.39; Si 2.79 -2.94 11.73; Si -1.85 -3.00 -12.14; Si 2.91 -3.00 -12.14; Ti -4.16 0.46 12.17; Si -1.82 -0.50 12.87; Si -4.25 0.50 -12.39; Si 2.94 -0.50 12.87; Ti -1.91 -0.65 -13.19; Ti -0.61 3.51 12.87; Si -0.68 3.46 -13.02; Ti 2.84 -0.65 -13.19; Ti 4.15 3.51 12.87; Si 4.08 3.46 -13.02; Ti 1.73 2.21 -13.83; Si -0.67 1.31 14.16; Si 0.57 -1.81 -14.17; Ti -3.02 2.21 -13.83; Si -1.76 -2.90 13.99; Si 3.00 -2.90 13.99; Si 4.09 1.31 14.16; Si -4.19 -1.81 -14.17"}, "run_times": ["relaxations with the learned potential PET-MAD, which propose the guest's sites, 3 runs (96 to 144 atoms): 95 to 555 s each on 16 vCPUs (AMD EPYC, Intel Xeon).", "r²SCAN relaxation, 29 runs (96 to 144 atoms): 79 to 1,683 s each on 8 vCPUs (AMD EPYC, AMD EPYC 9755, Intel Xeon).", "r²SCAN single point, with a search for lower electronic states, in the DFT code, 2 runs (96 atoms): 330 to 475 s each on 8 vCPUs (AMD EPYC, Intel Xeon).", "PBEsol stresses of the perfect crystal, for its lattice, in the DFT code (6 atoms): 76 s on 16 vCPUs (AMD EPYC).", "PBEsol single point, with a search for lower electronic states, in the DFT code, 2 runs (96 atoms): 216 to 245 s each on 8 vCPUs (AMD EPYC).", "RPBE stresses of the perfect crystal, for its lattice, in the DFT code (6 atoms): 59 s on 16 vCPUs (AMD EPYC).", "RPBE single point, with a search for lower electronic states, in the DFT code, 2 runs (96 atoms): 179 to 201 s each on 8 vCPUs (AMD EPYC).", "r²SCAN single point, with a search for lower electronic states, in the DFT code, 8 runs (144 atoms): 621 to 1,689 s each on 16 vCPUs (AMD EPYC, Intel Xeon).", "PBEsol single point, with a search for lower electronic states, in the DFT code, 4 runs (144 atoms): 20 to 29 s each on one H100.", "PBEsol single point, with a search for lower electronic states, in the DFT code (144 atoms): 233 s on 16 vCPUs (Intel Xeon).", "RPBE single point, with a search for lower electronic states, in the DFT code, 4 runs (144 atoms): 20 to 29 s each on one H100.", "RPBE single point, with a search for lower electronic states, in the DFT code (144 atoms): 357 s on 16 vCPUs (AMD EPYC).", "r²SCAN single point, with a search for lower electronic states, in the DFT code, 2 runs (144 atoms): 53 to 62 s each on one H100."]}